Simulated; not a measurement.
{"formula": "Ca4As3", "space_group": "Pbam", "property": "point defect", "of": {"defect": "S on As's site", "site": ["As", "8i", 0.1631, 0.1763, 0.2335]}, "method": {"name": "HSE06 supercell at one k-point, with the atoms held where r²SCAN+rVV10 left them after a search in PBEsol, and corrected for its size", "program": "VASP 6.6.1, with our DFT code for the band gap and the permittivities, and pydefect 0.10.1 for the correction"}, "notes": ["Charges from +1 to −1 were calculated, in a supercell of 56 atoms whose images lie 10.3 Å apart. There, at one mean-value k-point, away from Γ, VASP relaxed twelve defect structures with PBEsol, and then, with r²SCAN+rVV10, the best at each charge that the defect held. A relaxation stops, often at its first step in the second functional, once it is predicted to gain under 4 meV more in the first or 8 meV in the second, and that gain is counted. One that runs out of steps may have up to 50 meV left. The size correction (after Kumagai and Oba) uses a static permittivity of 18 to 24 by axis. Of three sites it is on the one that is lowest at a charge of +1, by 0.29 and 1.47 eV in PBEsol. Its other charges were started only there, and on another site its levels may differ. Of the five sites that As has, only three were calculated.", "Only the nearest neighbours are listed, so longer bonds may be left out."], "caution": "Some of these results are doubtful; see the notes after them.", "structure": {"cell": {"a": 11.48, "b": 12.018, "c": 10.346}, "sites": [["Ca", "4e", 0, 0, 0.1852], ["Ca", "4g", 0.1014, 0.2929, 0], ["Ca", "4g", 0.2261, 0.5766, 0], ["Ca", "4h", 0.1247, 0.1365, 0.5], ["Ca", "8i", 0.0938, 0.7357, 0.2725], ["Ca", "8i", 0.1762, 0.4338, 0.3235], ["As", "4f", 0, 0.5, 0.1218], ["As", "4g", 0.1394, 0.8571, 0], ["As", "4h", 0.0388, 0.5975, 0.5], ["As", "4h", 0.1354, 0.8864, 0.5], ["As", "8i", 0.1631, 0.1763, 0.2335]], "relaxed_in": "r²SCAN+rVV10", "starting_structure": "a measured one from the Crystallography Open Database"}, "values": {"host_band_gap_eV": 1.13, "stable_charges": [1, 0], "further_charges_may_be_stable": true, "transition_levels": [{"charges": "+1/0", "above_valence_band_eV": 1.04, "below_conduction_band_eV": 0.08}]}, "ground_state": {"method": "r²SCAN+rVV10", "program": "our DFT code", "energy_above_hull_meV_per_atom": 0, "magnetic_order": "none"}, "notes_on_the_results": {"notes": ["VASP then ran HSE06 on three of the defect's structures and on the perfect cell, with the atoms held. Those are the states that were stable in r²SCAN or might become so, and the hybrid hasn't tested any other charge. The valence-band top is the perfect cell's highest level, moved by r²SCAN's step from its k-point to the true top, and the gap of 1.1 eV is HSE06's by our DFT code.", "As the Fermi level rises through the gap, the defect's charge goes from +1 to 0. (+1/0) lies 1.04 eV above the valence-band top and 0.08 eV below the conduction-band bottom. No negative state was found to be stable in the gap (but no starting structure put a second electron into the first one's distortion).", "Counting from the valence-band top, the study from r²SCAN+rVV10's energies, in the same gap, has (+1/0) at 0.85 eV. That study's energy at a charge of 0 isn't plain r²SCAN's, whose self-interaction tends to spread a carrier. The trapped electron's energy is taken from its orbital, as calculated in the same structure without that carrier.", "At a charge of +1, it has 7 Ca at 2.81 to 3.35 Å, where As had 7 Ca at 2.83 to 3.24 Å. At a charge of 0, with one unpaired electron and 71% of the atoms' spin on two As, it has 7 Ca at 2.81 to 3.28 Å, where As had 7 Ca at 2.83 to 3.24 Å.", "At a charge of −1 the extra electrons spread widely from each of the search's usual starting structures that settled in PBEsol, whose conduction band lies too low. So four distorted starting structures were relaxed again at a k-point where that band lies 0.44 eV higher. None gave a settled structure with those electrons localised in the gap. A DX centre isn't ruled out.", "The remaining notes are on the crystal's structure and ground state.", "An estimate puts this formula's other structure higher. It rests on a stored DFT result in ABINIT's r²SCAN, shifted by a fit to the scale of our DFT code's r²SCAN+rVV10. Only the shift depends on a structure that a learned potential relaxed.", "At its size, the gap in r²SCAN+rVV10 is typically 20 to 40% too narrow, by our tests, and can be under half the real one."], "on_the_method": {"known_error": "Twenty donors' levels were 0.13 eV from measured ones on average, but the eight deeper than 0.1 eV were 0.3 off and the worst 1.2."}}, "run_times": {"this_property": ["Our DFT code, r²SCAN single point (56 atoms, 8 k-points): 45 s on 4 vCPUs (AMD EPYC).", "Our DFT code, r²SCAN single point (56 atoms, 36 k-points): 40 s on 16 vCPUs (AMD EPYC).", "Our DFT code, r²SCAN single point with band energies, 2 runs (56 atoms, 3×3×3 k-mesh): 30 s (bands at 8 k-points) and 70 s (bands at 42 k-points) on 16 vCPUs (AMD EPYC).", "Our DFT code, r²SCAN single point with band energies (56 atoms, 3×3×3 k-mesh, bands at 4 k-points): 80 s on 4 vCPUs (Intel Xeon 6975P-C).", "Our DFT code, HSE06 single point with band energies (56 atoms, 4 k-points, bands at 1 k-point): 35 min on 32 vCPUs (Intel Xeon).", "Our DFT code, r²SCAN DFPT Γ-point phonons, permittivity and Born charges with their ground state (56 atoms, 3×3×3 k-mesh, further k-points of its own for the field's response): 28 s on one H100 GPU.", "pydefect, finite-size charge corrections, 17 runs: 2 to 4 s each on 4 vCPUs, summing to 43 s.", "Its runs, timed or not, include those on the perfect crystal, and the semilocal search for the defect's structures."]}}